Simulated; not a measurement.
{"formula": "Cs3AcPu2Te6", "space_group": "C2/m", "property": "Bader charges", "method": {"name": "r²SCAN+rVV10, with Bader's analysis of the density", "program": "our DFT code", "known_error": "In our tests on over 100 crystals, our DFT code's and VASP's mean charges of an element differed by 0.01 e in the median, and by about 0.3 e at most, in perchlorates, where our DFT code's match a calculation with all the electrons."}, "notes": ["A Bader charge is not an oxidation state: in a salt it's usually smaller, and in an alloy it also counts how the atoms share the space.", "Our own script averages the atoms' charges, and gives any maximum of the density on a bond between two like atoms of a non-metal or metalloid to those atoms.", "The values leave out spin–orbit coupling.", "The remaining notes are on the crystal's structure and ground state.", "A partly filled 5f shell has several states in r²SCAN, and a calculation can end in one that is up to 0.1 eV per atom above the lowest, with another gap and another ranking of the magnetic orders.", "With moments on an open 5f shell, the gap in r²SCAN+rVV10 was typically one to two thirds of HSE06's in our tests, both without spin–orbit coupling, which may narrow them.", "With spin–orbit coupling a gap in r²SCAN+rVV10 is usually too narrow, so it needn't be nearer the real one than the gap without.", "r²SCAN+rVV10 can choose the wrong magnetic order, or give one to a crystal that really has none."], "caution": "The crystal's structure or ground state is in some doubt; see the notes after the results.", "structure": {"cell": {"a": 8.161, "b": 14.126, "c": 9.241, "beta": 107.06}, "sites": [["Cs", "2a", 0, 0, 0], ["Cs", "4g", 0, 0.3376, 0], ["Ac", "2d", 0, 0.5, 0.5], ["Pu", "4h", 0, 0.1671, 0.5], ["Te", "4i", 0.2182, 0, 0.6954], ["Te", "8j", 0.2394, 0.3266, 0.6975]], "relaxed_in": "r²SCAN+rVV10", "starting_structure": "a calculated one from the Alexandria database"}, "values": {"mean_charges_e": {"Cs": 0.76, "Ac": 1.91, "Pu": 1.64, "Te": -1.25}, "mean_basin_volumes_Å3": {"Cs": 41.2, "Ac": 27.7, "Pu": 24.0, "Te": 51.5}}, "ground_state": {"method": "r²SCAN+rVV10", "program": "our DFT code", "energy_above_hull_meV_per_atom": 4, "magnetic_order": "antiferromagnetic"}, "notes_on_the_results": {"notes": ["The remaining notes are on the crystal's structure and ground state.", "The ground state's moments on plutonium are the spins alone, without the orbital moments that spin–orbit coupling brings. The real moments on plutonium, and their order, may be quite different, or they may vanish.", "The ground state's band edges weren't searched for again with spin–orbit coupling, so its gap with that may be too wide."]}, "run_times": {"this_property": ["Our DFT code, r²SCAN+rVV10 single point with Bader charges (48 atoms, 24 k-points, spin-polarised): 18 min on 16 vCPUs (AMD EPYC)."]}}